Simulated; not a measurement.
{"formula": "Ba2La2NiTe2O12", "space_group": "R-3", "property": "infrared spectrum", "method": {"name": "r²SCAN+U (U = 2.4 eV on Ni), from the harmonic vibrations at Γ and the Born charges, with those charges from Berry phases, and with the electronic permittivity in HSE06", "program": "dft", "known_error": "In our tests of r²SCAN on 200 measured infrared and Raman lines of 41 crystals, half of the frequencies were within 1.6% and nine in ten within 7%, soft ones worst, but no intensity was compared with a measurement; none of those tests was on a magnet."}, "notes": ["By symmetry, the optical modes are 9Ag + 9Eg, seen in Raman spectra alone; and 9Au + 9Eu, seen in infrared spectra alone.", "The magnetic order has less symmetry than the atoms, and the modes are averaged over its domains, so any splitting that it causes is left out.", "The lines are at their harmonic, transverse frequencies. Stability away from Γ wasn't calculated. Intensities are areas, averaged over directions and for a mole of the formula as it's written. A relative one has the largest as 100, and is null where symmetry forbids the line. Brackets give the direction of the field that is absorbed. Only the main shares of the kinetic energy are given. A line with no motion named may still stretch bonds.", "The values leave out spin–orbit coupling.", "The remaining notes are on the crystal's structure and ground state.", "In our tests on oxides of divalent Mn or Ni, the gap in r²SCAN with a U was mostly too narrow, by up to 1.8 eV.", "r²SCAN+U can choose the wrong magnetic order, or give one to a crystal that really has none."], "caution": "Some of these results are doubtful; see the notes after them.", "structure": {"cell": {"a": 5.701, "c": 27.695}, "sites": [["Ba", "6c", 0, 0, 0.1361], ["La", "6c", 0, 0, 0.2896], ["Ni", "3a", 0, 0, 0], ["Te", "6c", 0, 0, 0.4147], ["O", "18f", -0.0033, 0.4607, 0.8846], ["O", "18f", 0.027, 0.5727, 0.296]], "relaxed_in": "r²SCAN+U (U = 2.4 eV on Ni)", "starting_structure": "a calculated one from the Open Quantum Materials Database"}, "values": {"infrared_active_lines": 18, "strongest_line_cm-1": 368, "its_intensity_km_per_mol": 4110, "total_intensity_km_per_mol": 13236, "highest_polar_longitudinal_frequency_cm-1": 729, "lines": [{"frequency_cm-1": 90, "symmetry": "Eg", "relative_intensity": null, "raman_active": true, "kinetic_energy": "La 39%, Ba 24%, Te 24%"}, {"frequency_cm-1": 91, "symmetry": "Ag", "relative_intensity": null, "raman_active": true, "kinetic_energy": "Ba 97%"}, {"frequency_cm-1": 94, "symmetry": "Eu (⊥ c)", "relative_intensity": 2, "raman_active": false, "kinetic_energy": "Ba 62%, La 18%"}, {"frequency_cm-1": 99, "symmetry": "Au (∥ c)", "relative_intensity": 12, "raman_active": false, "kinetic_energy": "Ba 67%, O 18%"}, {"frequency_cm-1": 116, "symmetry": "Eg", "relative_intensity": null, "raman_active": true, "kinetic_energy": "Ba 46%, O 44%"}, {"frequency_cm-1": 123, "symmetry": "Ag", "relative_intensity": null, "raman_active": true, "kinetic_energy": "La 93%"}, {"frequency_cm-1": 144, "symmetry": "Eg", "relative_intensity": null, "raman_active": true, "kinetic_energy": "O 51%, Ba 25%, La 24%"}, {"frequency_cm-1": 147, "symmetry": "Au (∥ c)", "relative_intensity": 1, "raman_active": false, "kinetic_energy": "La 57%, Ni 30%"}, {"frequency_cm-1": 157, "symmetry": "Eu (⊥ c)", "relative_intensity": 21, "raman_active": false, "kinetic_energy": "La 50%, O 31%"}, {"frequency_cm-1": 167, "symmetry": "Ag", "relative_intensity": null, "raman_active": true, "kinetic_energy": "Te 59%, O 37%"}, {"frequency_cm-1": 178, "symmetry": "Eg", "relative_intensity": null, "raman_active": true, "kinetic_energy": "O 34%, Te 32%, La 30%"}, {"frequency_cm-1": 178, "symmetry": "Eu (⊥ c)", "relative_intensity": 17, "raman_active": false, "kinetic_energy": "O 66%"}, {"frequency_cm-1": 203, "symmetry": "Ag", "relative_intensity": null, "raman_active": true, "kinetic_energy": "O 86%"}, {"frequency_cm-1": 213, "symmetry": "Au (∥ c)", "relative_intensity": 4, "raman_active": false, "kinetic_energy": "Ni 39%, O 36%"}, {"frequency_cm-1": 231, "symmetry": "Au (∥ c)", "relative_intensity": 2, "raman_active": false, "kinetic_energy": "O 70%, Ni 23%"}, {"frequency_cm-1": 235, "symmetry": "Eu (⊥ c)", "relative_intensity": 21, "raman_active": false, "kinetic_energy": "Ni 73%, O 24%"}, {"frequency_cm-1": 291, "symmetry": "Eg", "relative_intensity": null, "raman_active": true, "kinetic_energy": "O 96%"}, {"frequency_cm-1": 292, "symmetry": "Eu (⊥ c)", "relative_intensity": 0, "raman_active": false, "kinetic_energy": "O 94%"}, {"frequency_cm-1": 315, "symmetry": "Ag", "relative_intensity": null, "raman_active": true, "kinetic_energy": "O 100%"}, {"frequency_cm-1": 328, "symmetry": "Au (∥ c)", "relative_intensity": 4, "raman_active": false, "kinetic_energy": "O 96%"}, {"frequency_cm-1": 362, "symmetry": "Au (∥ c)", "relative_intensity": 36, "raman_active": false, "kinetic_energy": "O 71%, Te 28%"}, {"frequency_cm-1": 368, "symmetry": "Eu (⊥ c)", "relative_intensity": 100, "raman_active": false, "kinetic_energy": "O 68%, Te 32%"}, {"frequency_cm-1": 380, "symmetry": "Eg", "relative_intensity": null, "raman_active": true, "kinetic_energy": "O 74%, Te 25%"}, {"frequency_cm-1": 399, "symmetry": "Ag", "relative_intensity": null, "raman_active": true, "kinetic_energy": "O 96%"}, {"frequency_cm-1": 412, "symmetry": "Eu (⊥ c)", "relative_intensity": 6, "raman_active": false, "kinetic_energy": "O 98%"}, {"frequency_cm-1": 430, "symmetry": "Eg", "relative_intensity": null, "raman_active": true, "kinetic_energy": "O 98%"}, {"frequency_cm-1": 450, "symmetry": "Au (∥ c)", "relative_intensity": 0, "raman_active": false, "kinetic_energy": "O 99%"}, {"frequency_cm-1": 473, "symmetry": "Ag", "relative_intensity": null, "raman_active": true, "kinetic_energy": "O 91%"}, {"frequency_cm-1": 540, "symmetry": "Eg", "relative_intensity": null, "raman_active": true, "kinetic_energy": "O 99%", "motion": "stretches Te–O"}, {"frequency_cm-1": 587, "symmetry": "Eu (⊥ c)", "relative_intensity": 6, "raman_active": false, "kinetic_energy": "O 99%", "motion": "stretches Te–O"}, {"frequency_cm-1": 615, "symmetry": "Au (∥ c)", "relative_intensity": 30, "raman_active": false, "kinetic_energy": "O 91%", "motion": "stretches Te–O"}, {"frequency_cm-1": 651, "symmetry": "Eg", "relative_intensity": null, "raman_active": true, "kinetic_energy": "O 90%", "motion": "stretches Te–O"}, {"frequency_cm-1": 658, "symmetry": "Eu (⊥ c)", "relative_intensity": 56, "raman_active": false, "kinetic_energy": "O 90%", "motion": "stretches Te–O"}, {"frequency_cm-1": 704, "symmetry": "Ag", "relative_intensity": null, "raman_active": true, "kinetic_energy": "O 93%", "motion": "stretches Te–O"}, {"frequency_cm-1": 712, "symmetry": "Au (∥ c)", "relative_intensity": 4, "raman_active": false, "kinetic_energy": "O 98%", "motion": "stretches Te–O"}, {"frequency_cm-1": 720, "symmetry": "Ag", "relative_intensity": null, "raman_active": true, "kinetic_energy": "O 95%", "motion": "stretches Te–O"}]}, "ground_state": {"method": "r²SCAN+U", "program": "dft", "energy_above_hull_meV_per_atom": 0, "magnetic_order": "antiferromagnetic"}, "notes_on_the_results": {"notes": ["The field's k-mesh was a little too coarse. So HSE06's response is corrected by half of the change that PBEsol+U shows from that mesh to a converged one, since HSE06's electronic permittivity changed by about that share in our tests. Uncorrected, the mean electronic permittivity is 3.93. In our tests HSE06's electronic permittivity was 5% below the measured one in MnO, and 7 to 25% below PBEsol+U's in four oxides.", "The Born charges, as means over directions and each element's atoms, are 2.98 for Ba, 4.04 for La, 2.30 for Ni, 4.89 for Te and −2.18 for O."]}, "run_times": {"this_property": ["r²SCAN+U finite-difference Γ-point phonons with their ground state (38 atoms, 16 k-points, spin-polarised): 2.1 h on 16 vCPUs (AMD EPYC).", "r²SCAN+U single point with Berry-phase polarisation, 58 runs (38 atoms, 36 k-points, spin-polarised): 3.0 to 7.6 min each on 16 vCPUs, summing to 4.8 h.", "HSE06 single point (38 atoms, 8 k-points, spin-polarised): 48 s on 16 vCPUs (AMD EPYC).", "HSE06 DFPT permittivity and Born charges with their ground state (38 atoms, 8 k-points, spin-polarised): 36 min on 32 vCPUs (AMD EPYC).", "PBEsol+U single point, 2 runs (38 atoms, spin-polarised): 14 s (16 k-points) and 44 s (80 k-points) on 16 vCPUs (AMD EPYC).", "PBEsol+U single point with band energies, 2 runs (38 atoms, 80 k-points, spin-polarised): 62 s (bands at 51 k-points) and 2.0 min (bands at 106 k-points) on 16 vCPUs (AMD EPYC).", "PBEsol+U DFPT permittivity and Born charges with their ground state (38 atoms, 8 k-points, spin-polarised): 4.1 min on 16 vCPUs (AMD EPYC).", "PBEsol+U DFPT permittivity and Born charges with their ground state (38 atoms, 16 k-points, 96-point k-mesh for the field's response in a reduced basis, spin-polarised): 11 min on 32 vCPUs (AMD EPYC).", "Together these used 137 vCPU-hours."]}}